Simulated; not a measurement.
{"formula": "TlRuTeO6", "space_group": "P312", "property": "refractive index and optical absorption", "method": {"name": "r²SCAN by independent particles, moved to HSE06's gap, without excitons, local fields, phonons or spin–orbit coupling", "program": "dft", "known_error": "We have no test on magnets, and in our tests on 54 other crystals with direct gaps over 1.2 eV, it missed the refractive index measured below the gap by 3% on average."}, "notes": ["Spin–orbit coupling, which is left out, may change the gap and this spectrum.", "The onsets share the error of HSE06's gap. In our one test on a magnet of a 4d or 5d metal HSE06's gap was about 2 eV wider than the measured one, and in 44 magnetic insulators of 3d metals it missed by 0.7 eV on average.", "The remaining notes are on the crystal's structure and ground state.", "The magnetic orders were compared without spin–orbit coupling, which is strong on Ru, and can change which is lowest.", "r²SCAN can choose the wrong magnetic order, or give one to a crystal that really has none."], "caution": "Some of these results are doubtful; see the notes after them.", "values": {"refractive_index_at_long_wavelengths": 2.36, "electronic_permittivity": 5.55, "refractive_index_at_589_nm": 2.75, "refractive_index_at_589_nm_by_polarisation": {"across c": 2.72, "along c": 2.83}, "birefringence_at_long_wavelengths": 0.163, "birefringence_at_589_nm": 0.213, "abbe_number": null, "onset_of_direct_absorption_at_1_per_μm_eV": 1.6, "onset_above_band_gap_eV": 0.22, "onset_of_direct_absorption_at_10_per_μm_eV": 2.15, "direct_absorption_at_589_nm_per_μm": 7.6, "efficiency_of_an_ideal_solar_cell_0.5_μm_thick_by_direct_absorption_percent": 26.4}, "structure": {"cell": {"a": 5.202, "c": 6.176}, "sites": [["Tl", "1a", 0, 0, 0], ["Ru", "1d", "1/3", "2/3", 0.5], ["Te", "1f", "2/3", "1/3", 0.5], ["O", "6l", -0.0015, 0.3789, 0.6748]], "relaxed_in": "r²SCAN", "starting_structure": "a calculated one from the Alexandria database"}, "ground_state": {"method": "r²SCAN", "program": "dft", "energy_above_hull_meV_per_atom": 24, "magnetic_order": "antiferromagnetic", "kind_of_order_is_decided_in_this_method": false}, "notes_on_the_results": {"notes": ["Every transition is moved up by 0.64 eV, which makes the least direct gap 1.38 eV, as in HSE06. That is also its band gap.", "The transition across r²SCAN's least direct gap is weak: its Kane energy 2|p|²/m is 0.02 eV, as a mean over polarisations (0.00 across c and 0.06 along c). The first transition at that point whose mean Kane energy is 1 eV or more lies 2.81 eV higher.", "Some polarisation reaches 1 per μm at 1.59 eV, and at 1.79 eV all of them do, a spread of 0.20 eV. By axis, it is first reached at 1.59 eV across c and 1.76 eV along c.", "Up to 8 eV, the mean ε₂, smoothed by 0.1 eV, has 5 peaks, of which the lowest in energy and the most prominent are 3.5 at 2.4 eV, 3.5 at 3.6 eV, 3.5 at 4.4 eV and 5.1 at 7.3 eV.", "Light of 589 nm lies above the direct gap, so the index there is the real part of a complex one, which we haven't tested and which can change fast with the wavelength. The mean index doesn't rise from 656 nm to 486, where it is 2.61 and 1.98, so it has no Abbe number.", "Sunlight (AM1.5G) offers 33.8 mA/cm² above the band gap of 1.38 eV, of which a film 500 nm thick on a mirror, with no reflection at its front, absorbs 26.7. With only the radiative loss of a perfect absorber with that gap, a film's efficiency would be 26.4%.", "In a magnet one shift for all transitions is crude, and those within an ion's own shell, which colour many such crystals, are missing. Its magnetic order, with its orbitals, has less symmetry than the given structure, and so adds to any difference between polarisations. Domains, or warmth, would average that part out. With Tl, spin–orbit coupling could lower the edge by anything from almost nothing to about 1.2 eV, and no value from this spectrum is corrected for that. If p, d or f levels of Tl and Te form a band edge, spin–orbit coupling mixes them, which can brighten a weak or forbidden transition, though not one that parity forbids, and can shrink the spread between polarisations.", "The order of its spins splits polarisations that the given structure makes alike, so the spread of the onsets is unsure, and the birefringence may owe something to that order.", "The remaining notes are on the crystal's structure and ground state.", "The magnetic order is undecided, since the states that were compared may fill their orbitals differently.", "Without a U, the gap in r²SCAN of a compound with moments on an open d shell can be several times too narrow."]}, "run_times": {"this_property": ["HSE06 single point with band energies (18 atoms, 36 k-points, bands at 5 k-points, spin-polarised): 78 s on 16 vCPUs (AMD EPYC).", "r²SCAN single point with independent-particle optics (18 atoms, 135 k-points, 151 bands, k·p interpolation between the k-points, spin-polarised): 50 s on 16 vCPUs (AMD EPYC).", "r²SCAN single point with independent-particle optics (18 atoms, 135 k-points, 1 k-point for the optics, 35 empty bands, spin-polarised): 44 s on 16 vCPUs (Intel Xeon).", "Together these used 46 vCPU-minutes."]}}